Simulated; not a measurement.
{"formula": "IrF5", "space_group": "C2/c", "property": "infrared spectrum", "method": {"name": "r²SCAN+rVV10, from the harmonic vibrations at Γ and the Born charges, with those charges from Berry phases, and with the electronic permittivity in HSE06", "program": "dft", "known_error": "In our tests of r²SCAN on 200 measured infrared and Raman lines of 41 crystals, half of the frequencies were within 1.6% and nine in ten within 7%, soft ones worst, but no intensity was compared with a measurement; none of those tests was on a magnet."}, "notes": ["In our tests HSE06's electronic permittivity was 5% below the measured one in MnO, and 7 to 25% below PBEsol+U's in four oxides.", "By symmetry, the optical modes are 7Ag + 8Bg, seen in Raman spectra alone; and 9Au + 9Bu, seen in infrared spectra alone.", "Only a few kinds of bond are examined in naming a mode's motion, so it may also stretch others.", "The lines are at their harmonic, transverse frequencies. Stability away from Γ wasn't calculated. Intensities are areas, averaged over directions and for a mole of the formula as it's written. A relative one has the largest as 100, and is null where symmetry forbids the line. Brackets give the direction of the field that is absorbed. Only the main shares of the kinetic energy are given.", "The values leave out spin–orbit coupling.", "The remaining notes are on the crystal's structure and ground state.", "Without a U, the gap in r²SCAN+rVV10 of a compound with moments on an open d shell can be several times too narrow.", "The magnetic orders were compared without spin–orbit coupling, which is strong on Ir, and can change which is lowest.", "r²SCAN+rVV10 can choose the wrong magnetic order, or give one to a crystal that really has none."], "caution": "Some of these results are doubtful; see the notes after them.", "structure": {"cell": {"a": 9.515, "b": 4.793, "c": 7.165, "beta": 112.44}, "sites": [["Ir", "4a", 0, 0, 0], ["F", "4e", 0, 0.1725, 0.25], ["F", "8f", 0.0955, 0.3181, 0.9514], ["F", "8f", 0.1923, 0.1423, 0.6393]], "relaxed_in": "r²SCAN+rVV10", "starting_structure": "a calculated one from the Alexandria database"}, "values": {"infrared_active_lines": 18, "strongest_line_cm-1": 534, "its_intensity_km_per_mol": 346, "total_intensity_km_per_mol": 1114, "highest_polar_longitudinal_frequency_cm-1": 736, "lines": [{"frequency_cm-1": 80, "symmetry": "Au (∥ b)", "relative_intensity": 0, "raman_active": false, "kinetic_energy": "Ir 72%, F 28%"}, {"frequency_cm-1": 83, "symmetry": "Bg", "relative_intensity": null, "raman_active": true, "kinetic_energy": "F 100%"}, {"frequency_cm-1": 87, "symmetry": "Bu (⊥ b)", "relative_intensity": 0, "raman_active": false, "kinetic_energy": "Ir 72%, F 28%"}, {"frequency_cm-1": 116, "symmetry": "Ag", "relative_intensity": null, "raman_active": true, "kinetic_energy": "F 100%"}, {"frequency_cm-1": 120, "symmetry": "Bg", "relative_intensity": null, "raman_active": true, "kinetic_energy": "F 100%"}, {"frequency_cm-1": 135, "symmetry": "Bg", "relative_intensity": null, "raman_active": true, "kinetic_energy": "F 100%"}, {"frequency_cm-1": 168, "symmetry": "Au (∥ b)", "relative_intensity": 0, "raman_active": false, "kinetic_energy": "Ir 55%, F 45%"}, {"frequency_cm-1": 169, "symmetry": "Ag", "relative_intensity": null, "raman_active": true, "kinetic_energy": "F 100%"}, {"frequency_cm-1": 177, "symmetry": "Ag", "relative_intensity": null, "raman_active": true, "kinetic_energy": "F 100%"}, {"frequency_cm-1": 198, "symmetry": "Au (∥ b)", "relative_intensity": 0, "raman_active": false, "kinetic_energy": "F 95%"}, {"frequency_cm-1": 217, "symmetry": "Bu (⊥ b)", "relative_intensity": 4, "raman_active": false, "kinetic_energy": "F 93%"}, {"frequency_cm-1": 222, "symmetry": "Bu (⊥ b)", "relative_intensity": 0, "raman_active": false, "kinetic_energy": "F 97%"}, {"frequency_cm-1": 229, "symmetry": "Au (∥ b)", "relative_intensity": 6, "raman_active": false, "kinetic_energy": "F 87%"}, {"frequency_cm-1": 240, "symmetry": "Bu (⊥ b)", "relative_intensity": 11, "raman_active": false, "kinetic_energy": "F 78%, Ir 22%"}, {"frequency_cm-1": 250, "symmetry": "Bg", "relative_intensity": null, "raman_active": true, "kinetic_energy": "F 100%"}, {"frequency_cm-1": 266, "symmetry": "Bu (⊥ b)", "relative_intensity": 0, "raman_active": false, "kinetic_energy": "F 92%"}, {"frequency_cm-1": 270, "symmetry": "Au (∥ b)", "relative_intensity": 0, "raman_active": false, "kinetic_energy": "F 89%"}, {"frequency_cm-1": 271, "symmetry": "Bg", "relative_intensity": null, "raman_active": true, "kinetic_energy": "F 100%"}, {"frequency_cm-1": 271, "symmetry": "Ag", "relative_intensity": null, "raman_active": true, "kinetic_energy": "F 100%"}, {"frequency_cm-1": 290, "symmetry": "Bu (⊥ b)", "relative_intensity": 4, "raman_active": false, "kinetic_energy": "F 86%"}, {"frequency_cm-1": 299, "symmetry": "Au (∥ b)", "relative_intensity": 2, "raman_active": false, "kinetic_energy": "F 69%, Ir 31%"}, {"frequency_cm-1": 373, "symmetry": "Ag", "relative_intensity": null, "raman_active": true, "kinetic_energy": "F 100%"}, {"frequency_cm-1": 493, "symmetry": "Au (∥ b)", "relative_intensity": 1, "raman_active": false, "kinetic_energy": "F 88%"}, {"frequency_cm-1": 509, "symmetry": "Ag", "relative_intensity": null, "raman_active": true, "kinetic_energy": "F 100%", "motion": "stretches Ir–F"}, {"frequency_cm-1": 532, "symmetry": "Bg", "relative_intensity": null, "raman_active": true, "kinetic_energy": "F 100%", "motion": "stretches Ir–F"}, {"frequency_cm-1": 534, "symmetry": "Bu (⊥ b)", "relative_intensity": 100, "raman_active": false, "kinetic_energy": "F 92%", "motion": "stretches Ir–F"}, {"frequency_cm-1": 563, "symmetry": "Bg", "relative_intensity": null, "raman_active": true, "kinetic_energy": "F 100%", "motion": "stretches Ir–F"}, {"frequency_cm-1": 654, "symmetry": "Bu (⊥ b)", "relative_intensity": 20, "raman_active": false, "kinetic_energy": "F 85%, Ir 15%", "motion": "stretches Ir–F"}, {"frequency_cm-1": 666, "symmetry": "Au (∥ b)", "relative_intensity": 67, "raman_active": false, "kinetic_energy": "F 83%, Ir 17%", "motion": "stretches Ir–F"}, {"frequency_cm-1": 680, "symmetry": "Bg", "relative_intensity": null, "raman_active": true, "kinetic_energy": "F 100%", "motion": "stretches Ir–F"}, {"frequency_cm-1": 683, "symmetry": "Bu (⊥ b)", "relative_intensity": 95, "raman_active": false, "kinetic_energy": "F 83%, Ir 17%", "motion": "stretches Ir–F"}, {"frequency_cm-1": 692, "symmetry": "Ag", "relative_intensity": null, "raman_active": true, "kinetic_energy": "F 100%", "motion": "stretches Ir–F"}, {"frequency_cm-1": 702, "symmetry": "Au (∥ b)", "relative_intensity": 7, "raman_active": false, "kinetic_energy": "F 83%, Ir 17%", "motion": "stretches Ir–F"}]}, "ground_state": {"method": "r²SCAN+rVV10", "program": "dft", "energy_above_hull_meV_per_atom": 36, "magnetic_order": "antiferromagnetic"}, "notes_on_the_results": {"notes": ["The second strongest line, at 683 cm⁻¹, is 95% as strong as the strongest, so a small error could make them change places.", "The Born charges, as means over directions and each element's atoms, are 4.07 for Ir and −0.81 for F. A line's dipole needn't follow from the mean Born charges, since their principal values run from −2.39 to −0.25 for F.", "The remaining notes are on the crystal's structure and ground state.", "By the formula's charges, its Ir has four 5d electrons, and in an octahedron spin–orbit coupling usually leaves such an ion with no moment (J = 0). So the real crystal may well have no moments on Ir, and no order of them. In our tests K₂OsBr₆ and Ba₂YIrO₆ kept their moments even with the coupling, though both are really non-magnetic (Warzanowski et al., doi:10.1103/PhysRevB.108.125120, 2023; and Hammerath et al., arXiv:1707.06027, 2017)."]}, "run_times": {"this_property": ["r²SCAN+rVV10 finite-difference Γ-point phonons with their ground state (24 atoms, 140 k-points, spin-polarised): 19 min on 16 vCPUs (Intel Xeon).", "r²SCAN+rVV10 single point with Berry-phase polarisation, 19 runs (24 atoms, 192 k-points, spin-polarised): 21 s to 2.2 min each on 16 vCPUs, summing to 28 min.", "HSE06 single point (24 atoms, 36 k-points, spin-polarised): 98 s on 16 vCPUs (Intel Xeon).", "HSE06 DFPT permittivity and Born charges with their ground state (24 atoms, 36 k-points, further k-points of its own for the field's response, spin-polarised): 22 min on 32 vCPUs (Intel Xeon).", "Together these used 24 vCPU-hours."]}}